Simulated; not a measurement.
{"formula": "TmCuSb2", "space_group": "P4/nmm", "property": "Mössbauer parameters", "of": {"nucleus": "121Sb"}, "method": {"name": "r²SCAN", "program": "our DFT code", "known_error": "In our tests its isomer shifts missed 16 measured ones by 0.5 mm/s on average, and its quadrupole couplings missed 83 measured ones of various elements, three of them Sb's, by 10% in the median."}, "notes": ["The parameters are for atoms at rest. Velocities are for the γ ray of 37.13 keV. The coupling is eQVzz, for the ground level's tabulated quadrupole moment Q of −543 mb (Stone, IAEA, INDC(NDS)-0833, 2021). A site's number counts its element's sites in the structure's order.", "The isomer shift is against InSb, from the density at the nucleus by a straight line that is fitted to the measured shifts of 16 sites. In our tests that line put InSb itself at +0.47 mm/s, and not at zero. How well it ranks similar crystals hasn't been tested. Any hyperfine field from the 4f moments of Tm is left out.", "Spin–orbit coupling is left out, which can move the gradients at and beside Sb. In our tests it moved some heavy elements' by next to nothing, and Bi's in Bi₂Se₃ by over half.", "The remaining notes are on the crystal's structure and ground state.", "Tm is calculated as trivalent, with its 4f electrons held in the core, so their moment and levels are left out. Its PAW file is pslibrary's, regenerated with an added f projector that was set by agreement with VASP.", "The ground state's values with spin–orbit coupling are our DFT code's without it, plus the changes that VASP finds in r²SCAN, since our DFT code can't add it with our PAW files that hold 4f electrons in the core."], "values": {"sites": {"Sb1": {"isomer_shift_mm_per_s": -1.13, "quadrupole_coupling_mm_per_s": 14.3, "Vzz_1e21_V_per_m2": -32.6, "asymmetry": 0, "Vzz_axis": "along c"}, "Sb2": {"isomer_shift_mm_per_s": 1.5, "quadrupole_coupling_mm_per_s": -2.42, "Vzz_1e21_V_per_m2": 5.53, "asymmetry": 0, "Vzz_axis": "along c"}}, "mean_isomer_shift_mm_per_s": 0.19}, "structure": {"origin_choice": 2, "cell": {"a": 4.23, "c": 9.919}, "sites": [["Tm", "2c", 0.25, 0.25, 0.252], ["Cu", "2a", 0.75, 0.25, 0], ["Sb", "2b", 0.75, 0.25, 0.5], ["Sb", "2c", 0.25, 0.25, 0.8384]], "relaxed_in": "r²SCAN", "starting_structure": "a calculated one from the Materials Project"}, "ground_state": {"method": "r²SCAN", "program": "our DFT code", "energy_above_hull_meV_per_atom": 16, "magnetic_order_without_4f_moments": "none"}, "notes_on_the_results": {"notes": ["By Löwdin's projections, Sb1's valence shell holds 1.64 s and 3.40 p electrons, of which the p orbital along the axis of Vzz holds 1.38 electrons, and the two across it 1.01 each on average; Sb2's valence shell holds 1.56 s and 3.98 p electrons, of which the p orbital along the axis of Vzz holds 1.32 electrons, and the two across it 1.33 each on average. These counts move charge from anions to cations, so they compare only between sites with like neighbours, and to about 0.03 electron. In our tests such counts followed large changes of a gradient, but not always those of about 10%. In a few test crystals an s electron was worth about −19 mm/s of shift, and a p electron +1."]}, "run_times": {"this_property": ["Our DFT code, r²SCAN single point with electric field gradients (8 atoms, 2,250 k-points): 11 s on 16 vCPUs (AMD EPYC).", "Our DFT code, r²SCAN single point with electric field gradients (8 atoms, 1,024 k-points): 32 s on 4 vCPUs (AMD EPYC).", "Our DFT code, r²SCAN single point (8 atoms, 486 k-points): 23 s on 4 vCPUs (AMD EPYC).", "Together these used 6.6 vCPU-minutes."]}}